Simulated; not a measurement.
{"film": "amorphous In–Ga–Zn oxide (In:Ga:Zn = 3:2:1)", "defect": "one H in an oxygen vacancy", "method": "Plane-wave PAW DFT in VASP 6.6.1, with the potentials In_d, Ga_d_GW, Zn, O and H, at 450 eV, in a periodic amorphous cell of about 72 metal atoms, made self-consistent at the one k-point (¼, ¼, ¼). Each run begins with a rough one in PBEsol, which in a charged cell gives a BRMIX warning, as it starts from neutral atoms. Every run is a single point at a structure that r²SCAN relaxed in our DFT code, in a cell that a learned potential had quenched. A defect's structure is a minimum from a search about one site. It needn't be the lowest there, nor its charge the stable one. The cell has one defect for about 100 O, and a uniform background cancels any charge. Its O are matched to the perfect film's by the least movement, which also names any vacant site, and a distance from the defect is from the nearest of that site and its H. r²SCAN and LAK are meta-GGAs, and HSE06 is a screened hybrid. A quadrupole coupling, as NMR sees it, is C_Q = eQV_zz/h, where V_zz is the largest principal value in size of the electric field gradient at the nucleus, with the atoms at rest and no spin. η is that tensor's asymmetry, from 0 to 1, and near 1 the sign of C_Q means little. Q is 2.85783 for ²H, −25.58 for ¹⁷O, 772 for ¹¹⁵In, 107 for ⁷¹Ga and 122 for ⁶⁷Zn, in mb (Pyykkö, Mol. Phys. 116, 1328, 2018), the last good to 8%. The cores are frozen, so their polarisation is left out. The atoms described are any H, any hydroxyl's O, the nearest metal to any H on metal and, where electrons are trapped, the nearby metal or pair of metals whose spheres gain most s electrons in r²SCAN. Beside an H, those must also match the metals that hold the electrons in our DFT code. If that leaves no O or no metal, the most changed one is added, which is that within 4 Å whose 1s level the defect moves most, up or down. In, Ga and Zn count as bonded to O within 2.65, 2.35 and 2.5 Å, and to H within 2.45, 2.2 and 2.25, and H to O within 1.3.", "film's_making": "The film is modelled by 8 cubic, periodic and stoichiometric cells of 174 atoms, with no surface and no hydrogen of their own. A learned potential cooled each from a melt, at 10 K/ps from 1,900 to 700 K, at no pressure. r²SCAN relaxed the cells to zero pressure, though a cube keeps a shear stress of about 1 GPa, and aged them: it put a vacancy (neutral, and +2) or a proton at each O, or a hydride beside each metal atom, relaxed, undid that and relaxed again, and kept any form that was over 0.04 eV lower with no O–O or metal–metal bond. A wider search can still find lower ones. A sputtered or ALD film isn't made so, and its structure may differ.", "known_errors": "Against PySCF's r²SCAN with all electrons in 11 small molecules, the gradients at In, Ga and Zn were on average 10 to 12% too small with the usual potentials, and 2 to 4% with semicore ones, which free the next s and p shells. With either they were about 4% too small at O, and 3% too large at H. In four cells of amorphous InGaZnO₄, semicore potentials raised In's by 10%, Ga's by 9% and Zn's by 4%. No value here is corrected for that. In five defects' cells with the usual potentials, a cutoff of 600 eV or four k-points moved an element's in r²SCAN by under 1% on average. No larger cell was tried, and no second code has repeated a film.", "lab_check": "Against seven measured couplings of Zn, Ga and O in crystalline oxides and hydroxides, r²SCAN's median miss was 20%, which misses our bar of 15%, LAK's 20% and HSE06's 18%. r²SCAN's were 20 to 26% too small at three Ga, 43% at the one Zn, and up to 17% too large at three O. With semicore potentials, which we tried afterwards, its median miss was 18%. We found none at In or H, or in a film.", "series": "Quadrupole couplings: single H atoms in oxygen vacancies in amorphous In–Ga–Zn oxide (In:Ga:Zn = 3:2:1)", "cell": {"name": "cell 8, site 126, from a later search", "atoms_with_no_defect": "In36 Ga24 Zn12 O102", "side_Å": 13.08, "film's_density_g/cm³": 6.15}, "charge": "+1", "hydrogen_is": "H on metal", "metals_about_the_vacant_site_in_the_perfect_film": "InGaZn", "atoms_within_4_Å_of_the_defect_or_described_below,_by_their_numbers_in_this_cell,_xyz_in_Å": "the vacant site: 0.05 -0.02 -0.03; H 173: 0.00 0.00 0.00; Ga 50: -1.10 0.38 1.19; In 15: 1.19 -1.64 0.32; O 147: -0.47 -1.58 1.91; O 135: -1.59 2.07 0.30; O 74: 2.13 -0.41 1.79; O 93: -2.78 -0.32 0.86; O 151: 2.63 -0.97 -1.13; O 131: 1.02 2.30 1.78; Zn 68: -0.92 2.67 -1.47; Ga 36: 2.57 1.37 1.44; O 170: -0.95 0.88 3.01; O 118: 0.74 2.18 -2.40; O 75: -0.81 -0.01 -3.32; O 171: 3.08 1.96 -0.18; In 27: 0.88 -0.75 3.46; In 19: 2.93 1.06 -2.00; O 97: 1.06 -3.45 -0.98; In 11: -3.56 1.29 -0.36; O 99: -1.21 -2.70 -2.43; O 120: 1.32 -3.37 1.66", "about_this_form": ["The perfect film here is a lower form of the cell, to which the search for this defect led.", "The film doesn't go back once this defect is undone, so its changes include a lasting rearrangement."], "nuclei": [{"nucleus": "²H of atom 173", "is": "an H on metal", "neighbours_(and_how_many_O_each_metal_has)": "Ga at 1.67 Å (4 O), In at 2.05 Å (5 O); nearest O at 2.52 and 2.63 Å", "C_Q_MHz": {"r²SCAN": 0.054, "LAK": 0.057, "HSE06": 0.056}, "η": {"r²SCAN": 0.41, "LAK": 0.41, "HSE06": 0.4}}, {"nucleus": "¹⁷O of atom 135", "is": "the most changed O within 4 Å", "neighbours_(and_how_many_O_each_metal_has)": "Ga at 1.97 Å (4 O), Zn at 1.99 Å (4 O), In at 2.18 Å (5 O), In at 2.22 Å (6 O)", "from_the_defect_Å": 2.63, "in_the_perfect_film": "Ga at 1.99 Å (5 O), In at 2.14 Å (5 O), In at 2.15 Å (6 O), Zn at 2.19 Å (4 O)", "moved_from_there_Å": 0.1, "in_the_perfect_film_in_r²SCAN": {"C_Q_MHz": 2.11, "η": 0.48}, "C_Q_MHz": {"r²SCAN": 1.86, "LAK": 1.82, "HSE06": 1.84}, "η": {"r²SCAN": 0.61, "LAK": 0.61, "HSE06": 0.61}}, {"nucleus": "⁷¹Ga of atom 50", "is": "the nearest metal to an H on metal", "neighbours": "O at 1.85, 1.89, 1.97 and 2.18 Å; H at 1.67 Å; nearest metal In at 3.05 Å", "from_the_defect_Å": 1.67, "in_the_perfect_film": "O at 1.85, 1.86, 1.90, 1.99 and 2.10 Å; nearest metal Zn at 2.92 Å", "moved_from_there_Å": 0.17, "in_the_perfect_film_in_r²SCAN": {"C_Q_MHz": 13.7, "η": 0.67}, "C_Q_MHz": {"r²SCAN": 13.0, "LAK": 13.0, "HSE06": 13.3}, "η": {"r²SCAN": 0.76, "LAK": 0.76, "HSE06": 0.7}}], "other_atoms_within_4_Å": {"columns": "the atom (and its neighbours), its distance from the defect in Å, C_Q in MHz in the perfect film in r²SCAN, the same here in r²SCAN, LAK and HSE06, and η here in r²SCAN", "rows": ["In 15 (5 O and 1 H, was 6 O) 2.02 -175 223 218 235 0.26", "O 147 (In2Ga2) 2.52 4.20 2.41 2.40 2.45 0.93", "O 74 (In3Ga) 2.79 -1.61 2.59 2.41 2.68 0.41", "O 93 (InGa2) 2.93 5.67 5.52 5.11 5.79 0.51", "O 151 (In2Ga2) 2.96 -2.46 -2.97 -2.76 -3.17 0.63", "O 131 (In2Ga) 3.08 3.66 3.56 3.32 3.73 0.68", "Zn 68 (4 O) 3.18 -32.4 24.4 24.9 24.7 0.68", "Ga 36 (4 O) 3.23 -18.6 16.8 16.8 17.3 0.77", "O 170 (In2Ga2) 3.27 3.49 -3.55 -3.41 3.65 0.98", "O 118 (InGaZn2, was GaZn2) 3.30 5.24 2.14 2.01 2.22 0.92", "O 75 (InGa2) 3.41 3.97 4.08 3.73 4.25 0.20", "O 171 (In2Ga, was In2GaZn) 3.62 -2.59 5.48 5.05 5.72 0.37", "In 27 (6 O) 3.65 -97 148 146 156 0.73", "In 19 (6 O) 3.66 -198 -367 -364 -386 0.45", "O 97 (In2Ga2) 3.71 2.79 2.24 2.17 2.28 0.94", "In 11 (6 O) 3.80 -119 113 111 119 0.74", "O 99 (InGa2) 3.82 5.84 5.62 5.22 5.84 0.15", "O 120 (In3Ga) 3.96 2.34 2.14 2.06 2.21 0.50"]}, "run_times": ["r²SCAN ground state, with core levels and field gradients, in VASP, 2 runs (174 atoms): 708 to 792 s each on 16 vCPUs (AMD EPYC).", "LAK ground state, with core levels and field gradients, in VASP (174 atoms): 857 s on 16 vCPUs (AMD EPYC).", "HSE06 ground state, with core levels and field gradients, in VASP (174 atoms): 3,999 s on 16 vCPUs (Intel Xeon)."]}